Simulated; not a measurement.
{"formula": "MgTi2O5", "space_group": "Cmcm", "property": "the elastic constants, and the bulk, shear and Young's moduli", "method": {"name": "small strains, starting from the crystal as relaxed in revPBE", "program": "our DFT code", "run_in": "revPBE", "as_run": ["Our DFT code strained the relaxed crystal, in revPBE."], "in_general": "The cell is strained slightly along each independent direction, its atoms are relaxed, and the elastic constants are read from the stresses, in the ground state's own method and magnetic order. The moduli are Hill's means for a dense polycrystal at 0 K. They say how a perfect crystal gives at first, and nothing of when it yields or breaks. Our DFT code, VASP or ABINIT gives the forces and stresses, and our own scripts fit the constants to them. Outside our DFT code they also relax the atoms, and they correct VASP's stress for its cutoff.", "caveats": ["Real samples have Mg and Ti partly exchanged. This is the fully ordered structure."]}, "notes": ["Our DFT code strained the relaxed crystal, in revPBE."], "structure": {"cell": {"a": 3.766, "b": 9.881, "c": 10.208}, "sites": [["Mg", "4c", 0, 0.1958, 0.25], ["Ti", "8f", 0, 0.1317, 0.5678], ["O", "4c", 0, 0.785, 0.25], ["O", "8f", 0, 0.0458, 0.1124], ["O", "8f", 0, 0.3143, 0.0624]], "relaxed_in": "revPBE", "starting_structure": "a calculated one from the Materials Project"}, "values": {"bulk_modulus_in_GPa": 152, "shear_modulus_in_GPa": 69, "Young's_modulus_in_GPa": 180}, "notes_on_the_results": {"notes": ["Elastic constants in GPa (atoms relaxed under strains of about 1%, x along a and y in the plane of a and b): C₁₁ = 283, C₁₂ = 137, C₁₃ = 98.1, C₂₂ = 253, C₂₃ = 78.0, C₃₃ = 227, C₄₄ = 68.3, C₅₅ = 81.8, C₆₆ = 50.8.", "A polycrystal, by Hill's mean: bulk modulus 152 GPa, shear modulus 68.9 GPa, Young's modulus 180 GPa, Poisson's ratio 0.30."]}, "run_times": {"this_calculation": ["Our DFT code, revPBE relaxation in a fixed cell for the elastic constants, 6 runs (16 atoms, 96 k-points): from 10 s (7 steps) to 38 s (6 steps) on 16 vCPUs, summing to 1.9 min.", "Our DFT code, revPBE relaxation in a fixed cell for the elastic constants (16 atoms, 96 k-points, 2 steps): 12 s on 4 vCPUs (Intel Xeon).", "Together these used 30 vCPU-minutes."]}}